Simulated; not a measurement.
{"film": "amorphous In–Ga–Zn oxide (In:Ga:Zn = 2:3:1)", "defect": "one added H", "method": "Plane-wave PAW DFT in VASP 6.6.1, with the potentials In_d, Ga_d_GW, Zn, O and H, at 450 eV, in a periodic amorphous cell of about 72 metal atoms, made self-consistent at the one k-point (¼, ¼, ¼). Each run begins with a rough one in PBEsol, which in a charged cell gives a BRMIX warning, as it starts from neutral atoms. Every run is a single point at a structure that r²SCAN relaxed in our DFT code, in a cell that a learned potential had quenched. A defect's structure is a minimum from a search about one site. It needn't be the lowest there, nor its charge the stable one. The cell has one defect for about 100 O, and a uniform background cancels any charge. Its O are matched to the perfect film's by the least movement, which also names any vacant site, and a distance from the defect is from the nearest of that site and its H. r²SCAN and LAK are meta-GGAs, and HSE06 is a screened hybrid. A quadrupole coupling, as NMR sees it, is C_Q = eQV_zz/h, where V_zz is the largest principal value in size of the electric field gradient at the nucleus, with the atoms at rest and no spin. η is that tensor's asymmetry, from 0 to 1, and near 1 the sign of C_Q means little. Q is 2.85783 for ²H, −25.58 for ¹⁷O, 772 for ¹¹⁵In, 107 for ⁷¹Ga and 122 for ⁶⁷Zn, in mb (Pyykkö, Mol. Phys. 116, 1328, 2018), the last good to 8%. The cores are frozen, so their polarisation is left out. The atoms described are any H, any hydroxyl's O, the nearest metal to any H on metal and, where electrons are trapped, the nearby metal or pair of metals whose spheres gain most s electrons in r²SCAN. Beside an H, those must also match the metals that hold the electrons in our DFT code. If that leaves no O or no metal, the most changed one is added, which is that within 4 Å whose 1s level the defect moves most, up or down. In, Ga and Zn count as bonded to O within 2.65, 2.35 and 2.5 Å, and to H within 2.45, 2.2 and 2.25, and H to O within 1.3.", "film's_making": "The film is modelled by 8 cubic, periodic and stoichiometric cells of 174 atoms, with no surface and no hydrogen of their own. A learned potential cooled each from a melt, at 10 K/ps from 1,900 to 700 K, at no pressure. r²SCAN relaxed the cells to zero pressure, though a cube keeps a shear stress of about 1 GPa, and aged them: it put a vacancy (neutral, and +2) or a proton at each O, or a hydride beside each metal atom, relaxed, undid that and relaxed again, and kept any form that was over 0.04 eV lower with no O–O or metal–metal bond. A wider search can still find lower ones. A sputtered or ALD film isn't made so, and its structure may differ.", "known_errors": "Against PySCF's r²SCAN with all electrons in 11 small molecules, the gradients at In, Ga and Zn were on average 10 to 12% too small with the usual potentials, and 2 to 4% with semicore ones, which free the next s and p shells. With either they were about 4% too small at O, and 3% too large at H. In four cells of amorphous InGaZnO₄, semicore potentials raised In's by 10%, Ga's by 9% and Zn's by 4%. No value here is corrected for that. In five defects' cells with the usual potentials, a cutoff of 600 eV or four k-points moved an element's in r²SCAN by under 1% on average. No larger cell was tried, and no second code has repeated a film.", "lab_check": "Against seven measured couplings of Zn, Ga and O in crystalline oxides and hydroxides, r²SCAN's median miss was 20%, which misses our bar of 15%, LAK's 20% and HSE06's 18%. r²SCAN's were 20 to 26% too small at three Ga, 43% at the one Zn, and up to 17% too large at three O. With semicore potentials, which we tried afterwards, its median miss was 18%. We found none at In or H, or in a film.", "series": "Quadrupole couplings: added H atoms in amorphous In–Ga–Zn oxide (In:Ga:Zn = 2:3:1)", "cell": {"name": "cell 8, site 117", "atoms_with_no_defect": "In24 Ga36 Zn12 O102", "side_Å": 12.92, "film's_density_g/cm³": 5.81}, "charge": "−1", "hydrogen_is": "H on metal", "atoms_within_4_Å_of_the_defect_or_described_below,_by_their_numbers_in_this_cell,_xyz_in_Å": "H 174: 0.00 0.00 0.00; In 11: -1.41 -1.14 -0.11; Ga 36: 0.89 0.75 1.44; O 79: 1.36 2.00 0.13; O 105: -0.60 0.00 -2.37; In 23: 0.72 1.57 -1.75; O 80: 0.24 -0.82 2.37; O 139: -0.78 1.50 1.94; Zn 69: 0.92 -1.39 -2.04; O 72: 0.08 -2.62 -0.57; O 124: -2.81 0.69 -0.29; O 117: 2.70 -1.22 0.55; O 162: 2.32 0.12 -1.98; In 22: -1.90 2.50 0.52; Ga 47: -1.52 -0.05 2.84; O 106: -2.52 -1.25 1.70; O 75: -1.08 2.79 -1.54; O 96: 2.26 1.05 2.60; Zn 68: -2.57 1.42 -2.19; O 111: -2.51 -2.51 -1.34; In 6: 2.06 -3.28 0.40; Ga 57: 3.56 -1.09 -1.19", "about_this_form": ["A wider search in r²SCAN has since found a lower form at this site and charge.", "This form came from a search for H on metal, which usually isn't the lowest at this charge: in r²SCAN a hydroxyl beside a metal–metal bond is often lower."], "nuclei": [{"nucleus": "²H of atom 174", "is": "an H on metal", "neighbours_(and_how_many_O_each_metal_has)": "In at 1.82 Å (4 O), Ga at 1.85 Å (4 O); nearest O at 2.43 and 2.45 Å", "C_Q_MHz": {"r²SCAN": 0.056, "LAK": 0.058, "HSE06": 0.058}, "η": {"r²SCAN": 0.45, "LAK": 0.46, "HSE06": 0.44}}, {"nucleus": "¹⁷O of atom 117", "is": "the most changed O within 4 Å", "neighbours_(and_how_many_O_each_metal_has)": "Ga at 1.94 Å (5 O), In at 2.07 Å (6 O), In at 2.16 Å (6 O)", "from_the_defect_Å": 3.02, "in_the_perfect_film": "Ga at 1.95 Å (5 O), Ga at 2.12 Å (5 O), In at 2.13 Å (7 O), In at 2.30 Å (6 O)", "moved_from_there_Å": 0.32, "in_the_perfect_film_in_r²SCAN": {"C_Q_MHz": 2.38, "η": 0.77}, "C_Q_MHz": {"r²SCAN": 2.75, "LAK": 2.54, "HSE06": 2.93}, "η": {"r²SCAN": 0.51, "LAK": 0.47, "HSE06": 0.55}}, {"nucleus": "¹¹⁵In of atom 11", "is": "the nearest metal to an H on metal", "neighbours": "O at 2.12, 2.15, 2.15 and 2.30 Å; H at 1.82 Å; nearest metal Zn at 3.04 Å", "from_the_defect_Å": 1.82, "in_the_perfect_film": "O at 2.11, 2.14, 2.15, 2.17, 2.23 and 2.43 Å; nearest metal Zn at 3.02 Å", "moved_from_there_Å": 0.23, "in_the_perfect_film_in_r²SCAN": {"C_Q_MHz": -188, "η": 0.87}, "C_Q_MHz": {"r²SCAN": 262, "LAK": 259, "HSE06": 275}, "η": {"r²SCAN": 0.38, "LAK": 0.4, "HSE06": 0.37}}], "other_atoms_within_4_Å": {"columns": "the atom (and its neighbours), its distance from the defect in Å, C_Q in MHz in the perfect film in r²SCAN, the same here in r²SCAN, LAK and HSE06, and η here in r²SCAN", "rows": ["Ga 36 (4 O and 1 H, was 5 O) 1.85 17.0 27.3 27.5 28.3 0.10", "O 79 (In2Ga) 2.43 5.07 4.87 4.49 5.14 0.11", "O 105 (InGaZn2, was In2GaZn) 2.45 -1.65 -1.14 1.08 -1.30 0.95", "In 23 (5 O, was 6 O) 2.46 -130 -65 -66 -66 0.71", "O 80 (Ga3) 2.52 5.41 4.56 4.29 4.73 0.76", "O 139 (InGa2, was In3Ga) 2.57 3.07 -3.94 -3.75 -4.09 0.89", "Zn 69 (5 O) 2.63 -9.5 -5.2 -5.3 -5.6 0.82", "O 72 (In3Zn) 2.68 -2.43 -1.99 -1.85 -2.10 0.62", "O 124 (In2GaZn) 2.90 2.84 2.79 2.69 2.91 0.92", "O 162 (In2GaZn) 3.05 5.56 5.63 5.35 5.81 0.33", "In 22 (5 O, was 6 O) 3.18 -252 -198 -196 -209 0.54", "Ga 47 (5 O, was 4 O) 3.22 -7.4 11.2 11.3 11.6 0.51", "O 106 (InGa2) 3.28 5.46 4.86 4.58 5.04 0.25", "O 75 (In2GaZn) 3.36 -3.08 -3.31 -3.22 -3.40 0.60", "O 96 (InGa2, was In2Ga2) 3.60 -4.15 4.93 4.71 5.07 0.72", "Zn 68 (5 O, was 4 O) 3.67 14.4 19.3 19.8 19.7 0.37", "O 111 (In3Ga) 3.80 2.16 2.60 2.50 2.68 0.89", "In 6 (6 O) 3.90 -276 194 192 205 0.74", "Ga 57 (5 O) 3.91 22.2 -14.7 -14.9 -15.3 0.66"]}, "run_times": ["r²SCAN ground state, with core levels and field gradients, in VASP, 2 runs (174 to 175 atoms): 680 to 685 s each on 16 vCPUs (Intel Xeon).", "LAK ground state, with core levels and field gradients, in VASP (175 atoms): 1,060 s on 16 vCPUs (Intel Xeon).", "HSE06 ground state, with core levels and field gradients, in VASP (175 atoms): 2,187 s on 16 vCPUs (Intel Xeon)."]}